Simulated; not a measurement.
{"formula": "Pa2O4Te", "space_group": "R-3m", "property": "Bader charges", "method": {"name": "r²SCAN, with Bader's analysis of the density", "program": "our DFT code", "known_error": "In our tests on over 100 crystals, our DFT code's and VASP's mean charges of an element differed by 0.01 e in the median, and by about 0.3 e at most, in perchlorates, where our DFT code's match a calculation with all the electrons."}, "notes": ["A Bader charge is not an oxidation state: in a salt it's usually smaller, and in an alloy it also counts how the atoms share the space.", "Our own script averages the atoms' charges, and gives any maximum of the density on a bond between two like atoms of a non-metal or metalloid to those atoms.", "The values leave out spin–orbit coupling.", "The remaining notes are on the crystal's structure and ground state.", "Few compounds of Pa have been made, so a missing competing phase is likelier than usual.", "Where empty 5f levels set the gap, that in r²SCAN can be far narrower than a hybrid functional's, and we haven't tested it against measurement."], "structure": {"cell": {"a": 3.89, "c": 24.556}, "sites": [["Pa", "6c", 0, 0, 0.23], ["O", "6c", 0, 0, 0.1404], ["O", "6c", 0, 0, 0.4289], ["Te", "3a", 0, 0, 0]], "relaxed_in": "r²SCAN", "starting_structure": "a calculated one from the Alexandria database"}, "values": {"mean_charges_e": {"Pa": 2.82, "O": -1.21, "Te": -0.79}, "mean_basin_volumes_Å3": {"Pa": 15.8, "O": 10.7, "Te": 32.9}}, "ground_state": {"method": "r²SCAN", "program": "our DFT code", "energy_above_hull_meV_per_atom": 0, "magnetic_order": "none"}, "notes_on_the_results": {"notes": ["The remaining notes are on the crystal's structure and ground state.", "Spin–orbit coupling takes the ground state's density of states at the Fermi level from 0.00 to 0.64 per eV per atom."]}, "run_times": {"this_property": ["Our DFT code, r²SCAN single point with Bader charges (7 atoms, 968 k-points): 35 s on 4 vCPUs (Intel Xeon)."]}}